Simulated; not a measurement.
{"formula": "CaReO4Cl·2H2O", "space_group": "Cmcm", "property": "band gap under pressure", "method": {"name": "r²SCAN, from cells of slightly less and more volume with the shape and atoms relaxed, at 0 K", "program": "dft", "known_error": "In our tests of r²SCAN on nine mostly stiff crystals without moments, the gap's dE/d ln V was on average 1.0 eV from the measured one and its dE/dP 7 meV per GPa, though a soft crystal's error per GPa can be many times that."}, "notes": ["The slopes leave out spin–orbit coupling, which can change them.", "The remaining notes are on the crystal's structure and ground state.", "The gap in r²SCAN is typically 20 to 30% too narrow, by our tests."], "structure": {"cell": {"a": 7.033, "b": 14.19, "c": 6.653}, "sites": [["Ca", "4c", 0, 0.091, 0.25], ["Re", "4c", 0, 0.742, 0.25], ["O", "8e", 0.2024, 0, 0], ["O", "8f", 0, 0.1853, 0.5424], ["O", "8g", 0.1989, 0.6711, 0.25], ["H", "16h", 0.2101, 0.4556, 0.0658], ["Cl", "4c", 0, 0.3848, 0.25]], "relaxed_in": "r²SCAN", "starting_structure": "a measured one from the Crystallography Open Database"}, "values": {"gap_slope_with_pressure_meV_per_GPa": 43.1, "gap_slope_with_log_volume_eV": -1.66, "least_direct_gap_slope_with_log_volume_eV": -2.3, "hydrostatic_bulk_modulus_GPa": 38.5}, "ground_state": {"method": "r²SCAN", "program": "dft", "energy_above_hull_meV_per_atom": 0, "band_gap_eV": 3.68, "band_gap_with_spin_orbit_eV": 3.65, "magnetic_order": "none"}, "notes_on_the_results": {"notes": ["With 2% less and more volume (steps of 0.02 in ln V), and the shape and atoms relaxed, the pressure changes by +0.81 and −0.73 GPa, which is a bulk modulus of 38.5 GPa. Each 1% of volume changes a by 0.33%, b by 0.48% and c by 0.19%.", "The r²SCAN gap changes by +32 meV when squeezed and by −34 meV when stretched, so dE/d ln V is −1.66 eV and dE/dP is 43.1 meV per GPa.", "The least direct gap changes by +44 meV when squeezed and by −48 meV when stretched, so its dE/d ln V is −2.30 eV and its dE/dP is 59.8 meV per GPa."]}, "run_times": {"this_property": ["r²SCAN relaxation in a fixed cell, 6 runs (26 atoms, 128 k-points): from 11 s (1 step) to 25 s (5 steps) on 16 vCPUs (AMD EPYC), summing to 1.9 min.", "r²SCAN single point with band energies, 3 runs (26 atoms, 36 k-points): from 9 s (bands at 41 k-points) to 13 s (bands at 33 k-points) on 16 vCPUs (AMD EPYC), summing to 31 s.", "Together these used 39 vCPU-minutes."]}}